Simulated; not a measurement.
{"formula": "Sc6CuAg5", "space_group": "Immm", "property": "orbital make-up of the electronic states", "method": {"name": "r²SCAN, with Löwdin's projections of the states", "program": "our DFT code", "known_error": "In our tests on 61 crystals, our DFT code and VASP agreed within 0.05 eV on a centre and 1 point on a share nine times in ten, but another choice of orbitals often changes a share by 10 to 60% of itself, and typically moves a centre by 0.1 eV, or by 0.3 for an early metal's d and 0.7 for a metal's p."}, "notes": ["Our DFT code projects the states on free atoms' orbitals, made orthogonal by Löwdin's method, and our own script averages over energy, so counts and shares are approximate.", "A shell's centre is the mean energy of the middle 80% of its filled states, over all its element's atoms, and its marks are the means around their 10% and 90% points. Its count includes its share of the bonds, so a formally empty shell has one too.", "Energies are from the Fermi level, and states are counted down to −12 eV, or −17 for Sc 3d. A shell may have gaps between its marks, so its centre is a mean and needn't be a level. Weight in a distant band can pull a mark far out, and the centre too.", "Densities of states are of both spins, and are converged to about 5%, except beside narrow peaks and in dips. Those at the Fermi level are averaged over about 0.1 eV, so beside a steep edge they take in its tail.", "The rest of the states lies in shells that aren't named, such as most elements' outer s, or in no orbital, as between the atoms. Most metals' empty p shells aren't projected on, so their neighbours' counts and shares take in part of that weight.", "The d shell of Sc is wide enough to take in part of the neighbours' states, so its weight in the filled states and at the Fermi level can be too high."], "values": {"filled_shells": {"Sc 3d": {"electrons_per_atom": 1.9, "centre_eV": -1.76, "lower_mark_eV": -5.3, "upper_mark_eV": -0.2}, "Cu 3d": {"electrons_per_atom": 9.7, "centre_eV": -3.19, "lower_mark_eV": -3.5, "upper_mark_eV": -2.7}, "Ag 4d": {"electrons_per_atom": 9.7, "centre_eV": -5.4, "lower_mark_eV": -5.9, "upper_mark_eV": -4.7}}, "states_at_the_fermi_level_per_eV_per_atom": 0.68, "mean_states_per_eV_per_atom_in_ranges_from_the_fermi_level": {"−1.5 to 0 eV": 0.58, "−0.3 to 0 eV": 0.66, "0 to 0.3 eV": 0.72, "0 to 1.5 eV": 1.11}, "shares_at_the_fermi_level_percent": {"Sc 3d": 65, "Ag 4d": 4, "Cu 3d": 1, "the rest": 30}, "states_at_the_fermi_level_per_eV_per_atom_of_its_element": {"Sc 3d": 0.88, "Cu 3d": 0.11, "Ag 4d": 0.064}}, "structure": {"cell": {"a": 4.781, "b": 6.797, "c": 14.352}, "sites": [["Sc", "4g", 0, 0.2396, 0], ["Sc", "8l", 0, 0.2554, 0.3377], ["Cu", "2b", 0, 0.5, 0.5], ["Ag", "2c", 0.5, 0.5, 0], ["Ag", "4i", 0, 0, 0.1716], ["Ag", "4j", 0.5, 0, 0.3325]], "relaxed_in": "r²SCAN", "starting_structure": "a calculated one from the Alexandria database"}, "ground_state": {"method": "r²SCAN", "program": "our DFT code", "energy_above_hull_meV_per_atom": 8, "magnetic_order": "none"}, "notes_on_the_results": {"notes": ["Within 1.5 eV of the Fermi level the density of states, per eV and atom and averaged over about 0.1 eV, is highest (2.28) at +0.60 eV. It stays above half of that from +0.38 to +0.72 eV. Within 1.5 eV of the Fermi level it is lowest (0.22) at +0.90 eV."]}, "run_times": {"this_property": ["Our DFT code, r²SCAN single point with density of states (12 atoms, 8×8×8 k-mesh, 15×15×15 k-mesh for the density of states): 89 s on 16 vCPUs (AMD EPYC)."]}}